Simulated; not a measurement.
{"formula": "NbB", "space_group": "Cmcm", "property": "relaxed structure and ground state", "method": {"name": "r²SCANh", "program": "dft", "in_general": "The crystal is relaxed with density functional theory in a plane-wave PAW code, using r²SCANh, a hybrid of r²SCAN with a tenth of exact exchange, with spin. DFT starts from a learned potential's guess (PET-MAD or PET-OMat) where that lies near the starting structure, and from the starting structure too where the guess goes far. A few collinear magnetic orders are tried wherever a moment survives, and the relaxation keeps the starting symmetry unless such an order lowers it. All this is at 0 K, for perfectly ordered crystals, without zero-point energy, spin–orbit coupling, a Hubbard U or long-range dispersion forces. Here r²SCAN relaxes each crystal first and searches its magnetic orders. r²SCANh then relaxes it again on a coarser k-mesh, and its energy is corrected to the usual mesh by the change that r²SCAN shows between the two. That leaves an error of about 2 meV per atom in an insulator, and up to 20 in a metal. Where both functionals give a crystal no moments and a gap of over 0.15 eV, and r²SCAN shows that the coarser mesh displaces its structure, that is corrected in the same way."}, "notes": ["r²SCANh began from r²SCAN's result, and ran on a coarser k-mesh. Its energy is corrected to the usual mesh by the change that r²SCAN shows between the two, which in a metal leaves it uncertain by 5 to 20 meV per atom."], "values": {"volume_Å3_per_atom": 11.35, "density_g_per_cm3": 7.59, "formation_energy_eV_per_atom": -0.907, "band_gap_eV": 0.0, "magnetic_order": "none"}, "structure": {"cell": {"a": 3.286, "b": 8.729, "c": 3.164}, "sites": [["Nb", "4c", 0, 0.1452, 0.25], ["B", "4c", 0, 0.4413, 0.25]], "relaxed_in": "r²SCANh", "starting_structure": "a measured one from the Crystallography Open Database", "before_relaxation": {"space_group": "Cmcm", "cell": {"a": 3.298, "b": 8.724, "c": 3.166}, "sites": [["Nb", "4c", 0, 0.146, 0.25], ["B", "4c", 0, 0.444, 0.25]]}}, "measured": ["Measured at an unlisted temperature: a = 3.298 Å, b = 8.724 Å and c = 3.166 Å (Acta Chemica Scandinavica, 1950; COD 1511254). The relaxed volume is 0.4% smaller. In the measured cell, the relaxed fractional coordinates put every atom within 0.03 Å of its measured place."], "notes_on_the_results": {"notes": ["Relaxed NbB: space group Cmcm, 4 atoms in the primitive cell, 11.35 Å³ per atom, 7.59 g/cm³", "Neighbours: Nb has 7 B (4 at 2.40, 2 at 2.42 and 1 at 2.58 Å) and 10 Nb at 2.92 to 3.29 Å. B has 2 B at 1.89 Å (114° apart) and 7 Nb (4 at 2.40, 2 at 2.42 and 1 at 2.58 Å).", "Formation energy: −0.907 eV per atom, from bcc Nb (space group Im-3m) and α-rhombohedral B (space group R-3m).", "Magnetism: no moments. No lower state with moments came from a search in r²SCAN, or from a start with high spins in r²SCANh.", "r²SCAN had relaxed the crystal to 11.42 Å³ per atom.", "Band gap (r²SCANh): none, so it is a metal."]}, "run_times": {"this_calculation": ["r²SCAN single point, 6 runs (4 atoms): from 3 s (672 k-points, light settings) to 12 s (672 k-points, spin-polarised, light settings) on 4 vCPUs (Intel Xeon), summing to 43 s.", "r²SCAN relaxation (4 atoms, 864 k-points, 6 steps): 23 s on 4 vCPUs (Intel Xeon).", "r²SCAN relaxation (4 atoms, 4,400 k-points, 7 steps): 23 s on 16 vCPUs (Intel Xeon).", "r²SCANh single point, 3 runs (4 atoms, 600 k-points): from 55 s to 1.9 min (spin-polarised) on 16 vCPUs (Intel Xeon), summing to 3.8 min.", "r²SCANh relaxation (4 atoms, 600 k-points, 5 steps): 91 s on 16 vCPUs (AMD EPYC).", "Together these used 95 vCPU-minutes."]}}